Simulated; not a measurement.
{"formula": "Pd6Si2B", "space_group": "P-62m", "property": "orbital make-up of the electronic states", "method": {"name": "r²SCAN, with Löwdin's projections of the states", "program": "our DFT code", "known_error": "In our tests on 61 crystals, our DFT code and VASP agreed within 0.05 eV on a centre and 1 point on a share nine times in ten, but another choice of orbitals often changes a share by 10 to 60% of itself, and typically moves a centre by 0.1 eV, or by 0.3 for an early metal's d and 0.7 for a metal's p."}, "notes": ["Our DFT code projects the states on free atoms' orbitals, made orthogonal by Löwdin's method, and our own script averages over energy, so counts and shares are approximate.", "A shell's centre is the mean energy of the middle 80% of its filled states, over all its element's atoms, and its marks are the means around their 10% and 90% points. Its count includes its share of the bonds, so a formally empty shell has one too.", "Energies are from the Fermi level, and states are counted down to −12 eV, or −17 for Si 3p and B 2p. A shell may have gaps between its marks, so its centre is a mean and needn't be a level. Weight in a distant band can pull a mark far out, and the centre too.", "Densities of states are of both spins, and are converged to about 5%, except beside narrow peaks and in dips. Those at the Fermi level are averaged over about 0.1 eV, so beside a steep edge they take in its tail.", "The rest of the states lies in shells that aren't named, such as most elements' outer s, or in no orbital, as between the atoms. Most metals' empty p shells aren't projected on, so their neighbours' counts and shares take in part of that weight."], "values": {"filled_shells": {"Pd 4d": {"electrons_per_atom": 9.2, "centre_eV": -3.46, "lower_mark_eV": -5.8, "upper_mark_eV": -1.5}, "Si 3p": {"electrons_per_atom": 2.7, "centre_eV": -4.46, "lower_mark_eV": -6.9, "upper_mark_eV": -0.7}, "B 2p": {"electrons_per_atom": 2.4, "centre_eV": -4.43, "lower_mark_eV": -6.5, "upper_mark_eV": -0.8}}, "states_at_the_fermi_level_per_eV_per_atom": 0.33, "mean_states_per_eV_per_atom_in_ranges_from_the_fermi_level": {"−1.5 to 0 eV": 0.59, "−0.3 to 0 eV": 0.35, "0 to 0.3 eV": 0.28, "0 to 1.5 eV": 0.19}, "shares_at_the_fermi_level_percent": {"Pd 4d": 44, "Si 3p": 24, "B 2p": 11, "the rest": 20}, "states_at_the_fermi_level_per_eV_per_atom_of_its_element": {"Pd 4d": 0.22, "Si 3p": 0.36, "B 2p": 0.32}}, "structure": {"cell": {"a": 6.576, "c": 3.166}, "sites": [["Pd", "3f", 0.2445, 0, 0], ["Pd", "3g", 0.5968, 0, 0.5], ["Si", "2c", "1/3", "2/3", 0], ["B", "1b", 0, 0, 0.5]], "relaxed_in": "r²SCAN", "starting_structure": "a calculated one from the Alexandria database"}, "ground_state": {"method": "r²SCAN", "program": "our DFT code", "energy_above_hull_meV_per_atom": 57, "magnetic_order": "none"}, "notes_on_the_results": {"notes": ["Within 1.5 eV of the Fermi level the density of states, per eV and atom and averaged over about 0.1 eV, is highest (1.24) at −1.45 eV. Within 1.5 eV of the Fermi level it is lowest (0.12) at +0.90 eV."]}, "run_times": {"this_property": ["Our DFT code, r²SCAN single point with density of states (9 atoms, 396 k-points, 3,024-point k-mesh for the density of states): 55 s on 4 vCPUs (AMD EPYC)."]}}